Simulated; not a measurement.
{"formula": "RbTlPuF6", "space_group": "P-31c", "property": "magnetic ground state among collinear orders", "method": {"name": "r²SCAN", "program": "dft", "known_error": "On compounds of Ce, Yb and the actinides in our tests, it told rightly whether a magnet has a net moment or is an antiferromagnet in 29 of 41, and gave moments to 30 of 43 that have no magnetic order."}, "notes": ["The moments are spins alone, and a site's is that within a sphere whose radius is about 0.4 of its atom's shortest bond.", "The values with spin–orbit coupling rest on a further run, with no atom moved and the spins started along c. All the others leave it out. A small change in an actinide's spin doesn't show that the coupling matters little.", "A partly filled 5f shell has several states in r²SCAN, and a calculation can end in one that is up to 0.1 eV per atom above the lowest, with another gap and another ranking of the magnetic orders.", "The moments on plutonium are the spins alone, without the orbital moment, which opposes the spin and is usually as large or larger. The real moments on plutonium, and their order, may be quite different, or they may vanish.", "r²SCAN puts the filled 5f levels of plutonium too high and the empty ones too low, so the real gap may be much wider than r²SCAN's, as it was by 1.5 to 2 eV in our tests of three dioxides.", "With spin–orbit coupling a gap in r²SCAN is usually too narrow, so it needn't be nearer the real one than the gap without."], "caution": "Some of these results are doubtful; see the notes after them.", "structure": {"cell": {"a": 6.941, "c": 8.96}, "sites": [["Rb", "2c", "1/3", "2/3", 0.25], ["Tl", "2b", 0, 0, 0], ["Pu", "2d", "2/3", "1/3", 0.25], ["F", "12i", 0.0718, 0.3995, 0.6226]], "relaxed_in": "r²SCAN", "starting_structure": "a calculated one from the Alexandria database"}, "values": {"magnetic_order": "ferromagnetic", "kind_of_order_is_decided_in_this_method": false, "net_moment_μB_per_formula_unit": 4.0, "magnetisation_T": 0.25, "site_moments_μB": {"Pu": 3.51}, "with_spin_orbit": {"sizes_of_spin_moments_μB": {"Pu": 3.36}, "net_spin_moment_μB_per_formula_unit": 3.86}, "without_it_on_the_same_k_points": {"sizes_of_spin_moments_μB": {"Pu": 3.51}, "net_spin_moment_μB_per_formula_unit": 4.0}, "list_of_orders_from_another_structure_or_filling": [{"order": "spins opposed in 1/3 of the Pu–Pu pairs at 5.99 Å and 2/3 at 6.94 Å", "energy_meV_per_magnetic_atom": -111}, {"order": "spins opposed in half of the Pu–Pu pairs at 5.99 Å and 2/3 at 6.94 Å", "energy_meV_per_magnetic_atom": -111}, {"order": "spins opposed in 2/3 of the Pu–Pu pairs at 5.99 Å and 2/3 at 6.94 Å", "energy_meV_per_magnetic_atom": 0.0}, {"order": "parallel spins", "energy_meV_per_magnetic_atom": 0}, {"order": "spins opposed in all of the Pu–Pu pairs at 5.99 Å and none at 6.94 Å", "energy_meV_per_magnetic_atom": 0.0}]}, "ground_state": {"method": "r²SCAN", "program": "dft", "energy_above_hull_meV_per_atom": 73}, "notes_on_the_results": {"notes": ["By their coarse meshes of k-points, the list's energies can be several meV off.", "The magnetic order is undecided, since the lowest states are too close to rank with confidence. One of them has opposed spins and no net moment, and the values are for another.", "This is the lowest state found from six collinear starts. The list's distances and energies, per Pu, are from rougher runs with fewer k-points, on the structure to which parallel spins first relaxed. With the two compared states relaxed and with the full k-points, the best other state (spins opposed in half of the pairs at 5.99 Å and 2/3 at 6.94 Å) lies within 0.1 meV per Pu of it. The list leaves out further states, from 0.0 up.", "Parallel spins gain 127 meV per Pu by a distortion that changes the crystal's symmetry, to which an opposed order led, and the comparison allows for that. Much of that gain may come from another filling of the f orbitals, and not from the atoms' moves.", "A distortion to a lower symmetry strains the crystal by up to 1.5% and shifts atoms by up to 0.04 Å, which is averaged out in the structure that is given.", "The list is from before parallel spins gained 127 meV per Pu, so its differences hold much of that gain, and aren't couplings of the spins."]}}